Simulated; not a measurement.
{"formula": "Na3Yb2(BO3)3", "space_group": "Amm2", "property": "magnetic ground state among collinear orders", "method": {"name": "r²SCAN", "program": "dft", "known_error": "On compounds of Ce, Yb and the actinides in our tests, it told rightly whether a magnet has a net moment or is an antiferromagnet in 29 of 41, and gave moments to 30 of 43 that have no magnetic order. Its competing phases and elements may have used any of our builds. Put on one zero, their energies agreed within 0.13 meV per atom in nine of ten, but about one magnetic run in fifty ended in another state."}, "notes": ["The moments are spins alone, and a site's is that within a sphere whose radius is about 0.4 of its atom's shortest bond.", "The values with spin–orbit coupling rest on a further run, with no atom moved and the spins started along c. All the others leave it out.", "r²SCAN binds trivalent Yb too weakly, by about 0.6 eV for each Yb atom beyond its usual error, and divalent YbCl₂ by 0.4, in our tests against measurement. It also puts Yb's filled 4f levels too high, which narrows the gap of a compound of divalent Yb or closes it.", "Beside the open 4f shell of trivalent Ce, Eu or Yb, the gap in r²SCAN usually opens at the 4f levels, and was 4 to 8 times too narrow in our tests on five oxides.", "With spin–orbit coupling a gap in r²SCAN is usually too narrow, so it needn't be nearer the real one than the gap without."], "caution": "Some of these results are doubtful; see the notes after them.", "values": {"magnetic_order": "antiferromagnetic", "kind_of_order_is_decided_in_this_method": true, "net_moment_μB_per_formula_unit": 0.0, "site_moments_μB": {"Yb": [0.92, -0.92]}, "with_spin_orbit": {"sizes_of_spin_moments_μB": {"Yb": 0.85}}, "without_it_on_the_same_k_points": {"sizes_of_spin_moments_μB": {"Yb": 0.92}}, "list_of_orders": [{"order": "the ground state's order (spins opposed in half of the Yb–Yb pairs at 3.43 Å, none at 4.57 Å and all at 5.08 Å)", "energy_meV_per_magnetic_atom": -1.3}, {"order": "spins opposed in half of the Yb–Yb pairs at 3.43 Å, none at 4.57 Å and none at 5.08 Å", "energy_meV_per_magnetic_atom": -0.7}, {"order": "parallel spins", "energy_meV_per_magnetic_atom": 0}, {"order": "spins opposed in all of the Yb–Yb pairs at 3.43 Å, none at 4.57 Å and all at 5.08 Å", "energy_meV_per_magnetic_atom": 1.2}, {"order": "spins opposed in none of the Yb–Yb pairs at 3.43 Å, all at 4.57 Å and all at 5.08 Å", "energy_meV_per_magnetic_atom": 1.8}]}, "structure": {"cell": {"a": 5.063, "b": 10.885, "c": 6.651}, "sites": [["Na", "2a", 0, 0, 0], ["Na", "2a", 0, 0, 0.4579], ["Na", "2b", 0.5, 0, 0.7024], ["Yb", "4e", 0.5, 0.2108, 0.3437], ["B", "2b", 0.5, 0, 0.1234], ["B", "4d", 0, 0.226, 0.6643], ["O", "2b", 0.5, 0, 0.3313], ["O", "4d", 0, 0.1585, 0.2401], ["O", "4e", 0.5, 0.1097, 0.0239], ["O", "8f", 0.2379, 0.1661, 0.6346]], "relaxed_in": "r²SCAN", "starting_structure": "a guess, made by putting other elements into another crystal's structure, and relaxing or resizing it with learned potentials"}, "ground_state": {"method": "r²SCAN", "program": "dft", "energy_above_hull_meV_per_atom": 15}, "notes_on_the_results": {"notes": ["By their coarse meshes of k-points, the list's energies can be several meV off.", "Spins are opposed in half of the Yb–Yb pairs at 3.43 Å and in none at 4.59 Å. The spins form (111) layers 1.6 to 2.2 Å apart, two up and two down. The pairs that O bridges at over 140° are Yb–O–Yb at 4.59 Å (176°), all parallel; and Yb–O–Yb at 5.06 Å (141°), all opposed.", "This is the lowest state found from 11 collinear starts. The list's distances and energies, per Yb, are from rougher runs with fewer k-points, on the structure relaxed from parallel spins. With the two compared states relaxed and with the full k-points, this state lies 4.4 meV per Yb below parallel spins. The list leaves out further states, from +1.4 up.", "In its magnetic order, a distortion strains the crystal by up to 0.3% and shifts atoms by up to 0.02 Å, which is averaged out in the structure that is given. Before that averaging, half of Yb has 9 O at 2.28 to 2.67 Å and half has 9 O at 2.30 to 2.70 Å.", "The ground state's band edges weren't searched for again with spin–orbit coupling, so its gap with that may be too wide."]}}